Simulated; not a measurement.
{"formula": "InTa(PO4)2(SO4)", "space_group": "Cc", "property": "effective masses", "method": {"name": "r²SCAN without spin–orbit coupling or phonons, as the bare bands' conductivity masses, averaged over each edge's carriers at 300 K", "program": "The DFT code and BoltzTraP2 26.3.1"}, "notes": ["A carrier's mass is the harmonic mean over directions.", "The distance to the next band is the least at one k-point, among the states within 0.1 eV of the edge.", "A density-of-states mass gives the effective density of states at 300 K, and can lie under the conductivity mass where a band isn't parabolic.", "Spin–orbit coupling on its heavy atoms can change the masses markedly.", "Values are capped at 50 mₑ. A heavier mass is only rough, and the interpolation's noise can make it far too light.", "Coordinates of k are in the reciprocal axes of the conventional cell.", "The remaining notes are on the crystal's structure and ground state.", "In a wide-gap oxide of Ti, V, Nb, Ta, Mo or W, the gap in r²SCAN is typically 0 to 15% below the measured edge of absorption, by our tests."], "caution": "Some of these results are doubtful; see the notes after them.", "structure": {"cell": {"a": 14.635, "b": 8.496, "c": 9.374, "beta": 121.42}, "sites": [["In", "4a", 0.0069, 0.2463, 0.0179], ["Ta", "4a", 0.2061, 0.2586, 0.6148], ["P", "4a", 0.1078, 0.4658, 0.8152], ["P", "4a", 0.4628, 0.3917, 0.8137], ["S", "4a", 0.2503, 0.0971, 0.3188], ["O", "4a", 0.0242, 0.4351, 0.1765], ["O", "4a", 0.0646, 0.3398, 0.8747], ["O", "4a", 0.0559, 0.1979, 0.4676], ["O", "4a", 0.1796, 0.2073, 0.1891], ["O", "4a", 0.1889, 0.4276, 0.4662], ["O", "4a", 0.1786, 0.3861, 0.7544], ["O", "4a", 0.2391, 0.1082, 0.4679], ["O", "4a", 0.2198, 0.0679, 0.7569], ["O", "4a", 0.3599, 0.122, 0.363], ["O", "4a", 0.3593, 0.2899, 0.7534], ["O", "4a", 0.4443, 0.4489, 0.3622], ["O", "4a", 0.4864, 0.4011, 0.6762]], "relaxed_in": "r²SCAN", "starting_structure": "a calculated one from the Materials Project"}, "values": {"electron_mass_mₑ": 4.2, "electron_masses_by_direction_mₑ": {"at 2° from c": 2.2, "along b": 4.0, "at 2° from the normal to the bc plane": 49}, "electron_density_of_states_mass_mₑ": 4.8, "effective_density_of_conduction_states_at_300_K_per_cm3": 2.6e+20, "conduction_bottom_at": "zone-boundary point k = (1, 0, 0)", "distance_to_the_next_conduction_band_eV": 0.09, "hole_mass_mₑ": 24, "hole_masses_by_direction_mₑ": {"at 3° from c": 10, "along b": "over 50", "at 3° from the normal to the bc plane": "over 50"}, "hole_density_of_states_mass_mₑ": 19, "effective_density_of_valence_states_at_300_K_per_cm3": 2e+21, "valence_top_at": "near k = (1, 0.26, 0)", "distance_to_the_next_valence_band_eV": 0.0}, "ground_state": {"method": "r²SCAN", "program": "dft", "energy_above_hull_meV_per_atom": 40, "magnetic_order": "none"}, "notes_on_the_results": {"notes": ["The valence band comes within 0.02 eV of its top at the zone-boundary point k = (1, 0, 0) too.", "Holes, whose edge lies at a point near k = (1, 0.26, 0): 10.2 mₑ at 3° from c, 58 along b and 99 at 3° from the normal to the bc plane, with a harmonic mean of 23.9. Their band comes within 0.02 eV of that edge at the zone-boundary point k = (1, 0, 0), where the gap counts as direct. Their density-of-states mass, with all bands and valleys, is 18.5 mₑ. At the edge's own wavevector, the next band lies 0.19 eV lower. Among the states within 0.1 eV of the edge, that vertical distance falls to zero.", "The remaining notes are on the crystal's structure and ground state.", "The crystal's relaxation moved far from the starting structure."], "on_the_method": {"known_error": "We have no test on bands as narrow as its electrons' and holes', whose masses depend strongly on the functional, and whose real carriers often hop as small polarons."}}, "run_times": {"this_property": ["r²SCAN single point with band energies, 5 runs (34 atoms, 24 k-points): from 21 s (bands at 39 k-points) to 1.7 min (bands at 244 k-points) on 16 vCPUs (AMD EPYC), summing to 6.1 min.", "r²SCAN single point with band energies (34 atoms, 24 k-points, bands at 1 k-point): 25 s on 4 vCPUs (AMD EPYC).", "BoltzTraP2, band interpolation and Boltzmann transport (34 atoms, 12 bands, 414 irreducible k-points): 7 s on 4 vCPUs (AMD EPYC).", "Together these used 99 vCPU-minutes."]}}